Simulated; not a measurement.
{"material": "amorphous Mg₀.₇La₀.₃O₁.₁₅ on GaN", "family": "amorphous insulators on GaN and silicon carbide", "design": {"channel": "GaN", "host": "Mg", "guest": "La", "share": 0.3, "nitrogen": 0}, "what": "one cell of amorphous Mg₀.₇La₀.₃O₁.₁₅", "formula": "La16Mg37O61", "method": "Quenched from the melt with the learned potential PET-MAD, which also gave the vibrations, and relaxed with its cell in r²SCAN (our DFT code). The gap with vibrations is from one snapshot, so its difference from the gap at rest is noisy. A gap is at Γ. It passes over one filled level for every 20 anions, and up to as many empty ones that are spread over fewer than ten atoms. The optical permittivity is from r²SCAN in VASP.", "check_against_measurements": {"summary": "Barriers for holes were compared with 18 photoemission values from three groups, mostly of simple oxides on GaN. A change of insulator within one group's values was 0.63 eV off, against 1.03 eV for predicting no change, but among the metal oxides alone it was hardly better than predicting no change. Barriers for electrons failed the same check (1.6 eV off, no better than no change), and oxynitrides, the interface's own dipole and the other properties are unchecked.", "properties": {"barrier for holes": {"bar": "missed, with an error in a change of 0.63 eV, where 0.5 was allowed and predicting no change gives 1.03", "least_change_taken_as_resolved": "0.65 eV"}}, "failed": {"barrier for electrons": "an error in a change of 1.63 eV, against a bar of 0.50 and 1.60 for predicting no change"}}, "known_limit": "Against 12 measured cases on GaN and SiC, ten of this method's conduction edges were within about 0.8 eV, as often high as low. MgO's was about 3 eV too low, and that of an oxide of Al and Ti 1.5 eV too high. So a change in the barrier for electrons between insulators was no better than predicting none.", "caveats": ["By our own rule, a cell is partly crystallised if its cations' strongest Bragg peak is over half a perfect crystal's. Glassy ones have 0.15 to 0.4 of it, and some lie between.", "The hybrid's gaps of these glasses can miss those of real films by about 2 eV either way. Silica's is 9.9 eV against a measured 8.9 (Afanas'ev and Stesmans, 2000), and MgO's barriers on GaN are 2.3 eV for holes and 0.1 for electrons, against a measured 1.2 and 2.8 (Supardan and colleagues, 2019)."], "quench_ps": 14.1, "partly_crystallised": false, "density_g_cm3": 4.254, "optical_permittivity_zz": 3.372, "gap_ev": {"r2scan": 3.616, "hse06": 4.576, "dielectric_dependent_pbe0": 5.721, "dielectric_dependent_pbe0_with_vibrations": 5.646}, "cations": {"La": {"anions_around": 6.312, "median_bond_angstrom": 2.476}, "Mg": {"anions_around": 4.459, "median_bond_angstrom": 2.0}}, "largest_force_left_ev_angstrom": 0.048, "structure_from_learned_potential": {"lattice_angstrom": [[11.675, 0.0, 0.0], [0.0, 11.675, 0.0], [0.0, 0.0, 11.675]], "sites_fractional": [["O", 0.957, 0.6627, 0.4416], ["O", 0.649, 0.4532, 0.689], ["Mg", 0.8053, 0.9171, 0.8135], ["Mg", 0.7484, 0.9977, 0.186], ["La", 0.1215, 0.335, 0.7135], ["O", 0.4891, 0.8045, 0.6856], ["O", 0.6368, 0.3132, 0.3932], ["Mg", 0.0193, 0.586, 0.7296], ["La", 0.3598, 0.4263, 0.0199], ["O", 0.2244, 0.3299, 0.1491], ["La", 0.6918, 0.535, 0.0965], ["O", 0.7829, 0.8327, 0.2133], ["Mg", 0.7364, 0.8012, 0.043], ["La", 0.7573, 0.9895, 0.5197], ["La", 0.2994, 0.6399, 0.705], ["La", 0.5311, 0.1674, 0.0924], ["Mg", 0.0173, 0.8112, 0.7793], ["O", 0.1515, 0.034, 0.6912], ["Mg", 0.4741, 0.4124, 0.6766], ["O", 0.2004, 0.0279, 0.9749], ["O", 0.4287, 0.8182, 0.2999], ["O", 0.9709, 0.1926, 0.7478], ["Mg", 0.8893, 0.2547, 0.1269], ["Mg", 0.318, 0.9247, 0.915], ["O", 0.8921, 0.876, 0.6647], ["O", 0.0323, 0.8714, 0.1074], ["O", 0.9552, 0.3872, 0.0559], ["La", 0.2036, 0.9333, 0.1694], ["O", 0.95, 0.0719, 0.5268], ["Mg", 0.2036, 0.8776, 0.6657], ["O", 0.245, 0.1805, 0.4303], ["O", 0.5414, 0.3845, 0.1272], ["Mg", 0.982, 0.0255, 0.6796], ["O", 0.7856, 0.9623, 0.0028], ["O", 0.7179, 0.7579, 0.5138], ["Mg", 0.6651, 0.1573, 0.7244], ["Mg", 0.2058, 0.1896, 0.0404], ["O", 0.1496, 0.2508, 0.8906], ["O", 0.4561, 0.5622, 0.5992], ["O", 0.5241, 0.5819, 0.3059], ["O", 0.5813, 0.9776, 0.1632], ["O", 0.1342, 0.5206, 0.6188], ["Mg", 0.6837, 0.3339, 0.5623], ["La", 0.4654, 0.1939, 0.4754], ["Mg", 0.9573, 0.9809, 0.0098], ["O", 0.551, 0.9955, 0.4563], ["Mg", 0.771, 0.1281, 0.9719], ["O", 0.7482, 0.1775, 0.5824], ["O", 0.899, 0.291, 0.2888], ["Mg", 0.906, 0.2331, 0.5944], ["Mg", 0.6304, 0.3822, 0.8495], ["Mg", 0.2781, 0.2094, 0.2644], ["Mg", 0.4492, 0.9265, 0.5753], ["O", 0.3995, 0.3868, 0.3931], ["Mg", 0.435, 0.69, 0.1844], ["O", 0.1594, 0.7711, 0.2887], ["Mg", 0.8166, 0.6583, 0.8667], ["O", 0.479, 0.9712, 0.917], ["O", 0.7025, 0.7822, 0.8539], ["La", 0.6297, 0.6616, 0.6647], ["La", 0.0156, 0.1441, 0.3647], ["O", 0.0958, 0.4809, 0.3234], ["La", 0.6539, 0.735, 0.3268], ["O", 0.101, 0.7422, 0.6466], ["O", 0.584, 0.7223, 0.0978], ["O", 0.8369, 0.6618, 0.0382], ["O", 0.1501, 0.1176, 0.2039], ["O", 0.3413, 0.8275, 0.0573], ["O", 0.5448, 0.2571, 0.6518], ["O", 0.9373, 0.1525, 0.0018], ["Mg", 0.9785, 0.2919, 0.9106], ["O", 0.372, 0.2192, 0.9961], ["Mg", 0.0838, 0.4222, 0.1633], ["Mg", 0.5342, 0.4093, 0.2948], ["Mg", 0.0996, 0.0875, 0.8504], ["Mg", 0.4208, 0.5535, 0.4359], ["O", 0.0039, 0.6742, 0.8741], ["O", 0.8423, 0.3927, 0.5773], ["La", 0.9518, 0.7253, 0.2219], ["Mg", 0.2927, 0.7898, 0.3944], ["O", 0.3929, 0.0761, 0.6307], ["La", 0.1925, 0.6947, 0.9911], ["O", 0.3155, 0.329, 0.6529], ["La", 0.903, 0.4648, 0.4044], ["O", 0.7353, 0.1799, 0.1359], ["O", 0.0412, 0.2963, 0.5045], ["O", 0.0724, 0.5875, 0.1126], ["La", 0.213, 0.3909, 0.4631], ["Mg", 0.1107, 0.6514, 0.5019], ["O", 0.2629, 0.5557, 0.873], ["Mg", 0.9628, 0.54, 0.9842], ["O", 0.4645, 0.39, 0.8458], ["O", 0.2448, 0.8105, 0.8145], ["Mg", 0.7464, 0.2169, 0.3089], ["O", 0.4258, 0.131, 0.2656], ["O", 0.663, 0.2179, 0.8818], ["Mg", 0.2436, 0.0669, 0.5544], ["O", 0.744, 0.4984, 0.8987], ["Mg", 0.1966, 0.6059, 0.2617], ["O", 0.2686, 0.6242, 0.4337], ["Mg", 0.5724, 0.8938, 0.8039], ["O", 0.9787, 0.9595, 0.8465], ["Mg", 0.5033, 0.8752, 0.0564], ["Mg", 0.8792, 0.7363, 0.5712], ["La", 0.3978, 0.1957, 0.7942], ["O", 0.3118, 0.5911, 0.138], ["O", 0.7825, 0.5787, 0.2688], ["O", 0.8076, 0.0624, 0.3322], ["Mg", 0.8186, 0.4623, 0.7298], ["O", 0.2864, 0.8965, 0.522], ["O", 0.9747, 0.4408, 0.8143], ["O", 0.682, 0.9956, 0.7314], ["O", 0.8496, 0.626, 0.6979], ["Mg", 0.4898, 0.976, 0.3019]]}, "structure_after_r2scan": {"lattice_angstrom": [[11.983, 0.097, -0.058], [0.097, 11.666, 0.115], [-0.058, 0.115, 11.443]], "sites_fractional": [["O", 0.95, 0.668, 0.4373], ["O", 0.6466, 0.4536, 0.684], ["Mg", 0.81, 0.9183, 0.8164], ["Mg", 0.7491, 0.9961, 0.187], ["La", 0.1091, 0.3315, 0.7069], ["O", 0.5052, 0.8179, 0.6921], ["O", 0.6335, 0.312, 0.3874], ["Mg", 0.0109, 0.5824, 0.7242], ["La", 0.3564, 0.4269, 0.0237], ["O", 0.2226, 0.3254, 0.1533], ["La", 0.6915, 0.534, 0.0943], ["O", 0.7878, 0.8299, 0.2113], ["Mg", 0.7401, 0.7997, 0.041], ["La", 0.7538, 0.9909, 0.5222], ["La", 0.2844, 0.6188, 0.7005], ["La", 0.5351, 0.1698, 0.0904], ["Mg", 0.012, 0.8087, 0.769], ["O", 0.1496, 0.0284, 0.6855], ["Mg", 0.4753, 0.4189, 0.6731], ["O", 0.2142, 0.0199, 0.9716], ["O", 0.4206, 0.822, 0.2996], ["O", 0.9668, 0.1901, 0.748], ["Mg", 0.8856, 0.2569, 0.1276], ["Mg", 0.3319, 0.917, 0.9104], ["O", 0.8895, 0.8748, 0.6622], ["O", 0.0407, 0.8619, 0.1006], ["O", 0.9618, 0.3832, 0.0568], ["La", 0.2077, 0.9237, 0.168], ["O", 0.9419, 0.0747, 0.5264], ["Mg", 0.2075, 0.8719, 0.6656], ["O", 0.2485, 0.1853, 0.4331], ["O", 0.5384, 0.3891, 0.1244], ["Mg", 0.9824, 0.026, 0.6794], ["O", 0.7896, 0.9622, 0.0013], ["O", 0.7109, 0.7612, 0.5145], ["Mg", 0.6604, 0.1633, 0.7245], ["Mg", 0.2111, 0.1834, 0.0393], ["O", 0.1483, 0.2406, 0.8874], ["O", 0.4538, 0.5742, 0.6057], ["O", 0.5223, 0.5867, 0.3066], ["O", 0.5856, 0.977, 0.1695], ["O", 0.1186, 0.5192, 0.6092], ["Mg", 0.681, 0.3398, 0.556], ["La", 0.4704, 0.195, 0.4723], ["Mg", 0.9564, 0.9776, 0.0115], ["O", 0.5504, 0.9992, 0.4596], ["Mg", 0.7725, 0.1295, 0.9701], ["O", 0.7406, 0.1821, 0.5788], ["O", 0.8954, 0.2895, 0.2927], ["Mg", 0.8971, 0.2311, 0.593], ["Mg", 0.6257, 0.3865, 0.8498], ["Mg", 0.2776, 0.2002, 0.2644], ["Mg", 0.4506, 0.9312, 0.5799], ["O", 0.406, 0.3929, 0.4036], ["Mg", 0.4323, 0.6942, 0.1808], ["O", 0.1547, 0.7673, 0.3048], ["Mg", 0.8197, 0.6578, 0.8654], ["O", 0.485, 0.9765, 0.9213], ["O", 0.7095, 0.785, 0.8578], ["La", 0.6247, 0.6673, 0.6733], ["La", 0.0154, 0.1441, 0.3673], ["O", 0.0958, 0.4859, 0.3246], ["La", 0.6566, 0.7325, 0.3225], ["O", 0.1046, 0.7437, 0.6415], ["O", 0.5895, 0.7249, 0.0998], ["O", 0.8403, 0.6562, 0.0385], ["O", 0.1563, 0.1058, 0.206], ["O", 0.352, 0.8216, 0.0582], ["O", 0.5382, 0.2617, 0.6513], ["O", 0.9343, 0.1492, 0.0079], ["Mg", 0.9816, 0.2836, 0.9119], ["O", 0.3711, 0.2207, 0.9984], ["Mg", 0.0868, 0.4207, 0.1634], ["Mg", 0.5319, 0.4148, 0.2944], ["Mg", 0.109, 0.0762, 0.8489], ["Mg", 0.423, 0.5591, 0.4388], ["O", 0.0026, 0.6727, 0.8685], ["O", 0.8387, 0.3918, 0.5759], ["La", 0.9516, 0.7195, 0.2191], ["Mg", 0.2945, 0.7874, 0.4011], ["O", 0.3918, 0.0809, 0.6359], ["La", 0.1903, 0.697, 0.9867], ["O", 0.3069, 0.3486, 0.6588], ["La", 0.9094, 0.4648, 0.4074], ["O", 0.7346, 0.183, 0.1346], ["O", 0.0393, 0.2941, 0.5038], ["O", 0.076, 0.5862, 0.1098], ["La", 0.2183, 0.3917, 0.4596], ["Mg", 0.1055, 0.6612, 0.4884], ["O", 0.2468, 0.5461, 0.879], ["Mg", 0.9687, 0.5368, 0.9818], ["O", 0.4636, 0.4006, 0.8469], ["O", 0.26, 0.7993, 0.8111], ["Mg", 0.7463, 0.2157, 0.3116], ["O", 0.4265, 0.1316, 0.2633], ["O", 0.6623, 0.2233, 0.8835], ["Mg", 0.2492, 0.0663, 0.5556], ["O", 0.7379, 0.5017, 0.8951], ["Mg", 0.1974, 0.6065, 0.261], ["O", 0.2702, 0.6204, 0.4408], ["Mg", 0.5832, 0.9043, 0.8098], ["O", 0.9848, 0.9555, 0.8464], ["Mg", 0.5085, 0.8772, 0.0619], ["Mg", 0.8678, 0.7358, 0.5664], ["La", 0.3906, 0.2074, 0.7929], ["O", 0.3115, 0.5927, 0.1406], ["O", 0.7801, 0.5735, 0.2714], ["O", 0.8054, 0.0595, 0.3335], ["Mg", 0.8134, 0.4611, 0.7298], ["O", 0.2932, 0.8988, 0.524], ["O", 0.9702, 0.4376, 0.814], ["O", 0.691, 0.0039, 0.7375], ["O", 0.8467, 0.624, 0.695], ["Mg", 0.4879, 0.9754, 0.3043]]}, "run_times": ["r²SCAN and HSE06 on the channel's crystal in our DFT code (4 atoms): 11 s on 16 vCPUs (Intel Xeon).", "melt, quench and vibrations of the glass with PET-MAD, 6 runs (114 atoms): 1,351 to 1,488 s each on 4 vCPUs (Intel Xeon).", "r²SCAN relaxation of the glass in our DFT code, 6 runs (114 atoms): 117 to 315 s each on 16 vCPUs (AMD EPYC, Intel Xeon).", "levels of the glass in our DFT code, once with HSE06 and twice with dielectric-dependent PBE0, 6 runs (114 atoms): 293 to 577 s each on 16 vCPUs (AMD EPYC, Intel Xeon).", "melt and quench of the insulator on the channel with PET-MAD, 10 runs (293 atoms): 881 to 1,518 s each on 16 vCPUs (AMD EPYC, Intel Xeon).", "r²SCAN relaxation of the stack in our DFT code, 10 runs (383 atoms): 364 to 994 s each on 16 vCPUs (AMD EPYC, Intel Xeon)."]}